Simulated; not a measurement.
{"formula": "Na2S", "space_group": "Fm-3m", "property": "point defect", "of": {"defect": "interstitial Na"}, "method": {"name": "r²SCAN supercell at one k-point, searched from several starting structures in PBEsol, corrected for its size, and set against HSE06's band edges", "program": "VASP 6.6.1, with our DFT code for the band edges and the permittivity, and pydefect 0.10.1 for the correction"}, "notes": ["Charges from +1 to −1 were calculated, in a supercell of 48 atoms whose images lie 11.3 Å apart. There, at one mean-value k-point, away from Γ, VASP relaxed four defect structures with PBEsol, and then, with r²SCAN, the best at each charge that the defect held. A relaxation stops, often at its first step in the second functional, once it is predicted to gain under 4 meV more in the first or 8 meV in the second, and that gain is counted. One that runs out of steps may have up to 50 meV left. The size correction (after Kumagai and Oba) uses a static permittivity of 6.2.", "The remaining notes are on the crystal's structure and ground state.", "The gap in r²SCAN is typically 20 to 30% too narrow, by our tests."], "caution": "Some of these results are doubtful; see the notes after them.", "values": {"host_band_gap_eV": 3.53, "stable_charges": [1, 0], "transition_levels": [{"charges": "+1/0", "above_valence_band_eV": 3.42, "below_conduction_band_eV": 0.11, "kind": "shallow donor"}], "formation_energy_with_fermi_level_at_valence_band_top_eV": {"+1": -2.31, "0": 1.11}, "formation_energy_with_fermi_level_in_mid_gap_eV": -0.54, "growth_for_these_energies": {"favours_the_defect": "most", "chemical_potentials_from_elements_at_0_K_eV": {"Na": 0.0}, "in_equilibrium_with": ["elemental Na"]}, "opposite_growth": {"chemical_potentials_from_elements_at_0_K_eV": {"Na": -1.81}, "in_equilibrium_with": ["solid Na₂S₂ from the Materials Project"], "adds_to_formation_energy_eV": 1.81}}, "structure": {"cell": {"a": 6.509}, "sites": [["Na", "8c", 0.25, 0.25, 0.25], ["S", "4a", 0, 0, 0]], "relaxed_in": "r²SCAN", "starting_structure": "a measured one from the Crystallography Open Database"}, "ground_state": {"method": "r²SCAN", "program": "our DFT code", "energy_above_hull_meV_per_atom": 0, "magnetic_order": "none"}, "notes_on_the_results": {"notes": ["Aligned by the mean electrostatic potential, HSE06's valence-band top lies 0.42 eV below r²SCAN's, and its conduction-band bottom level with r²SCAN's, whose gap is 3.11 eV with the supercell's settings. Unless it is said below, a deep level stays put while those edges move, so its depth changes by that edge's shift.", "The level (+1/0) is shallow: no deeper state of its electron was found by a search that began in PBEsol, and a hydrogen-like model with a calculated band mass of 0.32 free-electron masses binds it by roughly 0.11 eV.", "At a charge of +1, it has 8 Na at 2.97 Å and 6 S at 3.13 Å.", "With the Fermi level less than 2.31 eV above the valence-band top its energy is below zero, so it would form until it had pushed the Fermi level back.", "Only the nearest neighbours are listed, so longer bonds may be left out. HSE06 often makes so wide a gap too narrow, by a few tenths of an eV or, in the widest, by over 2 eV, so levels may lie further from one edge or both than is given, and one just inside the true gap may be missed. The edges' error also passes into the formation energies of charged states, and of those with a shallow or localised carrier.", "The remaining notes are on the crystal's structure and ground state.", "Learned potentials relaxed some other structures of this formula and put them higher, and DFT didn't calculate them, so one may still be lower."], "on_the_method": {"known_error": "This sort of defect wasn't checked systematically, but donors' levels deeper than 0.1 eV were 0.4 eV from measured ones on average, and anion vacancies' 0.6 eV; formation energies were 0.5 eV off for Schottky and Frenkel pairs, nearly all in halides, and a like calculation of neutral oxygen vacancies was 0.8 eV off."}}, "run_times": {"this_property": ["Our DFT code, r²SCAN single point (3 atoms, 5×5×5 k-mesh): 5 s on 4 vCPUs (AMD EPYC).", "Our DFT code, HSE06 single point with band energies (3 atoms, 4×4×4 k-mesh, bands at 1 k-point): 8 s on 16 vCPUs (AMD EPYC).", "Our DFT code, r²SCAN single point with band energies (3 atoms, 7×7×7 k-mesh, bands at 4 k-points): 5 s on 4 vCPUs (AMD EPYC).", "Our DFT code, r²SCAN DFPT Γ-point phonons, permittivity and Born charges with their ground state (3 atoms, 5×5×5 k-mesh, further k-points of its own for the field's response): 16 s on 4 vCPUs (Intel Xeon).", "pydefect, finite-size charge corrections, 4 runs: 3 s each on 4 vCPUs (Intel Xeon), summing to 12 s.", "Its runs, timed or not, include those on the perfect crystal, and any on an element, but not those behind its hull of competing phases."]}}